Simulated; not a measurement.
{"formula": "CsLiIn2Cl8", "space_group": "R-3", "property": "electric field gradients and quadrupole couplings", "method": {"name": "r²SCAN+rVV10", "program": "dft", "known_error": "In our tests on 74 crystals, 83 quadrupole couplings of various elements lay typically 10% from the measured ones, and within 25% four times in five, though small ones can be far off."}, "notes": ["The gradients are for atoms at rest. Vzz is the tensor's principal value of largest size. A coupling is the size of eQVzz/h, for the isotope's tabulated quadrupole moment Q (Stone, IAEA, INDC(NDS)-0833, 2021). A site's number counts its element's sites in the structure's order.", "Spin–orbit coupling is left out, which can move the gradients at and beside In. In our tests it moved some heavy elements' by next to nothing, and Bi's in Bi₂Se₃ by over half.", "The remaining notes are on the crystal's structure and ground state.", "The gap of a halide in r²SCAN+rVV10 is typically 25 to 35% too narrow, by our tests."], "structure": {"cell": {"a": 6.467, "c": 27.171}, "sites": [["Cs", "3a", 0, 0, 0], ["Li", "3b", 0, 0, 0.5], ["In", "6c", 0, 0, 0.2424], ["Cl", "6c", 0, 0, 0.3302], ["Cl", "18f", -0.0039, 0.3537, 0.2202]], "relaxed_in": "r²SCAN+rVV10", "starting_structure": "a calculated one from the Alexandria database"}, "values": {"sites": {"Cs": {"Vzz_1e21_V_per_m2": 0.44, "asymmetry": 0.0, "isotope": "133Cs", "quadrupole_coupling_size_MHz": 0.037, "highest_NQR_line_MHz": 0.008}, "Li": {"Vzz_1e21_V_per_m2": -0.006, "asymmetry": 0.0, "isotope": "7Li", "quadrupole_coupling_size_MHz": 0.0054, "highest_NQR_line_MHz": 0.0027}, "In": {"Vzz_1e21_V_per_m2": 1.88, "asymmetry": 0.0, "isotope": "115In", "quadrupole_coupling_size_MHz": 35.1, "highest_NQR_line_MHz": 5.85}, "Cl1": {"Vzz_1e21_V_per_m2": 15.6, "asymmetry": 0.0, "Vzz_axis": "along c (towards a neighbouring In)", "isotope": "35Cl", "quadrupole_coupling_size_MHz": 30.7, "highest_NQR_line_MHz": 15.4}, "Cl2": {"Vzz_1e21_V_per_m2": 16.7, "asymmetry": 0.24, "Vzz_axis": "towards a neighbouring In", "isotope": "35Cl", "quadrupole_coupling_size_MHz": 32.9, "highest_NQR_line_MHz": 16.6}}}, "ground_state": {"method": "r²SCAN+rVV10", "program": "dft", "energy_above_hull_meV_per_atom": 50, "magnetic_order": "none"}, "notes_on_the_results": {"notes": ["By Löwdin's projections, Cl1's p orbital along the axis of Vzz holds 1.64 electrons, and the two across it 1.89 each on average; Cl2's p orbital along the axis of Vzz holds 1.64 electrons, and the two across it 1.91 each on average. These counts move charge from anions to cations, so they compare only between sites with like neighbours, and to about 0.03 electron. In our tests such counts followed large changes of a gradient, but not always those of about 10%."]}, "run_times": {"this_property": ["r²SCAN+rVV10 single point with electric field gradients (12 atoms, 196 k-points): 10 s on 16 vCPUs (Intel Xeon).", "r²SCAN+rVV10 single point (12 atoms, 196 k-points): 5 s on 16 vCPUs (AMD EPYC).", "Together these used 4.0 vCPU-minutes."]}}